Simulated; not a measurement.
{"formula": "Sc4FeCo", "space_group": "P4/mmm", "property": "orbital make-up of the electronic states", "method": {"name": "r²SCAN, with Löwdin's projections of the states", "program": "our DFT code", "known_error": "In our tests on 61 crystals, our DFT code and VASP agreed within 0.05 eV on a centre and 1 point on a share nine times in ten, but another choice of orbitals often changes a share by 10 to 60% of itself, and typically moves a centre by 0.1 eV, or by 0.3 for an early metal's d and 0.7 for a metal's p."}, "notes": ["Our DFT code projects the states on free atoms' orbitals, made orthogonal by Löwdin's method, and our own script averages over energy, so counts and shares are approximate.", "A shell's centre is the mean energy of the middle 80% of its filled states, over all its element's atoms, and its marks are the means around their 10% and 90% points. Its count includes its share of the bonds, so a formally empty shell has one too.", "Energies are from the Fermi level, and states are counted down to −12 eV, or −17 for Sc 3d. A shell may have gaps between its marks, so its centre is a mean and needn't be a level. Weight in a distant band can pull a mark far out, and the centre too.", "Densities of states are of both spins, and are converged to about 5%, except beside narrow peaks and in dips. Those at the Fermi level are averaged over about 0.1 eV, so beside a steep edge they take in its tail.", "The rest of the states lies in shells that aren't named, such as most elements' outer s, or in no orbital, as between the atoms. Most metals' empty p shells aren't projected on, so their neighbours' counts and shares take in part of that weight.", "The d shell of Sc is wide enough to take in part of the neighbours' states, so its weight in the filled states and at the Fermi level can be too high.", "The remaining notes are on the crystal's structure and ground state.", "r²SCAN puts the magnetic metals Cr, Fe and Co too low in energy beside many of their compounds, so one that has been made can seem unstable, most of all where that element is among its competing phases.", "r²SCAN can give a metal moments that are too large, or that the real one lacks, and can choose the wrong order."], "values": {"filled_shells": {"Sc 3d": {"electrons_per_atom": 1.9, "centre_eV": -1.44, "lower_mark_eV": -3.0, "upper_mark_eV": -0.3}, "Fe 3d": {"electrons_per_atom": 6.9, "centre_eV": -1.81, "lower_mark_eV": -2.9, "upper_mark_eV": -0.4}, "Co 3d": {"electrons_per_atom": 7.9, "centre_eV": -2.16, "lower_mark_eV": -3.2, "upper_mark_eV": -1.2}}, "states_at_the_fermi_level_per_eV_per_atom": 0.67, "mean_states_per_eV_per_atom_in_ranges_from_the_fermi_level": {"−1.5 to 0 eV": 1.12, "−0.3 to 0 eV": 0.91, "0 to 0.3 eV": 0.6, "0 to 1.5 eV": 1.08}, "shares_at_the_fermi_level_percent": {"Sc 3d": 53, "Fe 3d": 30, "Co 3d": 3, "the rest": 15}, "states_at_the_fermi_level_per_eV_per_atom_of_its_element": {"Sc 3d": 0.53, "Fe 3d": 1.2, "Co 3d": 0.11}}, "structure": {"cell": {"a": 3.194, "c": 11.423}, "sites": [["Sc", "2g", 0, 0, 0.3677], ["Sc", "2h", 0.5, 0.5, 0.1347], ["Fe", "1a", 0, 0, 0], ["Co", "1d", 0.5, 0.5, 0.5]], "relaxed_in": "r²SCAN", "starting_structure": "a calculated one from the Alexandria database"}, "ground_state": {"method": "r²SCAN", "program": "our DFT code", "energy_above_hull_meV_per_atom": 45, "magnetic_order": "ferromagnetic"}, "notes_on_the_results": {"notes": ["Within 1.5 eV of the Fermi level the density of states, per eV and atom and averaged over about 0.1 eV, is highest (2.30) at +0.75 eV. It stays above half of that from +0.58 to +0.97 eV. Within 1.5 eV of the Fermi level it is lowest (0.52) at +0.35 eV."]}, "run_times": {"this_property": ["Our DFT code, r²SCAN single point with density of states (6 atoms, 363 k-points, 2,646-point k-mesh for the density of states, spin-polarised): 29 s on 16 vCPUs (AMD EPYC)."]}}